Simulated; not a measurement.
{"formula": "Ca4As2Se", "space_group": "Fd-3m", "property": "band gap under pressure", "method": {"name": "r²SCAN+rVV10, from cells of slightly less and more volume with the shape and atoms relaxed, at 0 K", "program": "dft", "known_error": "In our tests of r²SCAN on nine mostly stiff crystals without moments, the gap's dE/d ln V was on average 1.0 eV from the measured one and its dE/dP 7 meV per GPa, though a soft crystal's error per GPa can be many times that."}, "notes": ["The remaining notes are on the crystal's structure and ground state.", "The gap in r²SCAN+rVV10 is typically 20 to 30% too narrow, by our tests."], "caution": "Some of these results are doubtful; see the notes after them.", "structure": {"origin_choice": 2, "cell": {"a": 12.198}, "sites": [["Ca", "32e", 0.2368, 0.2368, 0.2368], ["As", "16c", 0, 0, 0], ["Se", "8b", 0.375, 0.375, 0.375]], "relaxed_in": "r²SCAN+rVV10", "starting_structure": "a calculated one from the Alexandria database"}, "values": {"gap_slope_with_pressure_meV_per_GPa": -18.5, "gap_slope_with_log_volume_eV": 0.71, "least_direct_gap_slope_with_log_volume_eV": 0.71, "hydrostatic_bulk_modulus_GPa": 38.5}, "ground_state": {"method": "r²SCAN+rVV10", "program": "dft", "energy_above_hull_meV_per_atom": 128, "band_gap_eV": 1.36, "magnetic_order": "none"}, "notes_on_the_results": {"notes": ["With 2% less and more volume (steps of 0.02 in ln V), and the shape and atoms relaxed, the pressure changes by +0.80 and −0.74 GPa, which is a bulk modulus of 38.5 GPa.", "The r²SCAN+rVV10 gap changes by −15 meV when squeezed and by +13 meV when stretched, so dE/d ln V is 0.71 eV and dE/dP is −18.5 meV per GPa.", "The gap stays direct, so the least direct gap has nearly the same slope.", "A slope of under 1 eV in the volume is within the method's error, so even its sign is unsure."]}, "run_times": {"this_property": ["r²SCAN+rVV10 relaxation in a fixed cell, 3 runs (14 atoms, 5×5×5 k-mesh): from 6 s (1 step) to 12 s (3 steps) on 16 vCPUs, summing to 26 s.", "r²SCAN+rVV10 single point with band energies, 3 runs (14 atoms, 3×3×3 k-mesh, bands at 8 k-points): 8 to 12 s each on 4 vCPUs (Intel Xeon), summing to 30 s.", "Together these used 8.9 vCPU-minutes."]}}